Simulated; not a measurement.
{"formula": "Nb4FeBi2", "space_group": "I4/mcm", "property": "magnetic moments under pressure", "method": {"name": "r²SCAN, from cells of slightly less and more volume with the shape and atoms relaxed, at 0 K", "program": "dft", "known_error": "In our tests of r²SCAN on three strongly magnetic metals, the net moment's fall with pressure was within 12% of the measured one in two of them, but three times too small in YFe₂, and in 29 crystals whose d ln m/d ln V was 1 or more, another meta-GGA found no magnetic order in half, and typically differed by a factor of two in the rest."}, "notes": ["The values leave out spin–orbit coupling.", "The remaining notes are on the crystal's structure and ground state.", "r²SCAN puts the magnetic metals Cr, Fe and Co too low in energy beside many of their compounds, so one that has been made can seem unstable, most of all where that element is among its competing phases.", "r²SCAN can give a metal moments that are too large, or that the real one lacks, and can choose the wrong order."], "values": {"log_moment_slope_with_log_volume": 0.77, "hydrostatic_bulk_modulus_GPa": 108}, "structure": {"cell": {"a": 10.742, "c": 4.901}, "sites": [["Nb", "16k", 0.0844, 0.1993, 0], ["Fe", "4a", 0, 0, 0.25], ["Bi", "8h", 0.1398, 0.6398, 0]], "relaxed_in": "r²SCAN", "starting_structure": "a calculated one, made by putting other elements into a structure from the Materials Project or the Crystallography Open Database and relaxing it with the learned potential PET-OMat"}, "ground_state": {"method": "r²SCAN", "program": "dft", "energy_above_hull_meV_per_atom": 29, "magnetic_order": "antiferromagnetic"}, "notes_on_the_results": {"notes": ["With 2% less and more volume (steps of 0.02 in ln V), and the shape and atoms relaxed, in the same magnetic order, the pressure changes by +2.27 and −2.05 GPa, which is a bulk modulus of 108 GPa. Each 1% of volume changes a by 0.42% and c by 0.16%.", "The integral of the spin density's size, which is 0.48 μB per atom, changes by −1.58% when squeezed and by +1.49% when stretched, so d ln m/d ln V is 0.77."]}, "run_times": {"this_property": ["r²SCAN relaxation in a fixed cell, 5 runs (14 atoms, 320 k-points, spin-polarised): from 29 s (1 step) to 77 s (4 steps) on 16 vCPUs, summing to 4.6 min."]}}